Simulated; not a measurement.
{"formula": "Sr2CaPd6PtB2", "space_group": "R-3m", "property": "Bader charges", "method": {"name": "r²SCAN, with Bader's analysis of the density", "program": "our DFT code", "known_error": "In our tests on over 100 crystals, our DFT code's and VASP's mean charges of an element differed by 0.01 e in the median, and by about 0.3 e at most, in perchlorates, where our DFT code's match a calculation with all the electrons."}, "notes": ["A Bader charge is not an oxidation state: in a salt it's usually smaller, and in an alloy it also counts how the atoms share the space.", "Our own script averages the atoms' charges, and gives any maximum of the density on a bond between two like atoms of a non-metal or metalloid to those atoms.", "Electrons between the atoms, as in an electride, count as an atom's unless the density has a maximum there.", "The values leave out spin–orbit coupling."], "values": {"mean_charges_e": {"Sr": 1.32, "Ca": 1.41, "Pd": -0.53, "Pt": -1.11, "B": 0.12}, "mean_basin_volumes_Å3": {"Sr": 18.1, "Ca": 12.9, "Pd": 19.4, "Pt": 25.8, "B": 7.4}}, "structure": {"cell": {"a": 5.548, "c": 23.204}, "sites": [["Sr", "6c", 0, 0, 0.1437], ["Ca", "3a", 0, 0, 0], ["Pd", "18h", 0.1647, 0.8353, 0.3959], ["Pt", "3b", 0, 0, 0.5], ["B", "6c", 0, 0, 0.3309]], "relaxed_in": "r²SCAN", "starting_structure": "a calculated one from the Open Quantum Materials Database"}, "ground_state": {"method": "r²SCAN", "program": "our DFT code", "energy_above_hull_meV_per_atom": 19, "magnetic_order": "none"}, "run_times": {"this_property": ["Our DFT code, r²SCAN single point with Bader charges (12 atoms, 500 k-points): 32 s on 4 vCPUs (AMD EPYC)."]}}